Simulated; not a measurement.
{"formula": "Ag3AsSe4", "space_group": "Pmn2_1", "property": "large polarons", "method": {"name": "r²SCAN+rVV10, by Fröhlich's model and Feynman's solution of it, from the band masses, the Born charges and the vibrations at Γ, with the response to a field in r²SCAN", "program": "dft", "known_error": "In our tests on six simple semiconductors and halides, the electrons' coupling lay within 20% of the value that follows from measurements in five (listed by Devreese, arXiv:cond-mat/0004497) and was half of it in CuCl (whose measured phonon we took from memory), and holes, edges of d or f bands and compounds of Pb, Bi or Po weren't tested."}, "notes": ["Spin–orbit coupling is left out. Where an edge is made of the levels of As or Se, other than s levels, it can change that carrier's mass severalfold, and the other values change with the mass.", "Masses are in electron masses, at the polar phonons' energy from each band edge, and α is the Fröhlich coupling. The model leaves out short-range forces, which can trap a carrier whatever its α.", "Here k is in the reciprocal vectors of the cell that is given.", "The remaining notes are on the crystal's structure and ground state.", "r²SCAN+rVV10 puts Cu's and Ag's filled d levels too high, so such a compound's gap is typically 0.6 to 1.1 eV too narrow, and can close."], "caution": "Some of these results are doubtful; see the notes after them.", "structure": {"cell": {"a": 7.97, "b": 7.41, "c": 6.663}, "sites": [["Ag", "2a", 0, 0.1628, 0], ["Ag", "4b", 0.2002, 0.2793, 0.3707], ["As", "2a", 0, 0.7996, 0.3997], ["Se", "2a", 0, 0.0755, 0.576], ["Se", "2a", 0, 0.8135, 0.0469], ["Se", "4b", 0.2354, 0.6293, 0.4984]], "relaxed_in": "r²SCAN+rVV10", "starting_structure": "a calculated one from the Alexandria database"}, "values": {"electron_frohlich_coupling": 0.206, "electron_polaron_binding_meV": 3.2, "electron_polaron_mass_m_e": 0.14, "hole_frohlich_coupling": 0.605, "hole_polaron_binding_meV": 9.3, "hole_polaron_mass_m_e": 1.1, "mean_longitudinal_polar_phonon_meV": 15}, "ground_state": {"method": "r²SCAN+rVV10", "program": "dft", "energy_above_hull_meV_per_atom": 39, "magnetic_order": "none"}, "notes_on_the_results": {"notes": ["ε∞ is 10.60 and ε₀ is 13.1, and 1/ε∞ − 1/ε₀, as a mean over directions, is 0.0181. The longitudinal polar modes that screen most lie between 7 and 34 meV. One mean stands for them only roughly.", "Electrons, at Γ: the conductivity mass is 0.13, and α uses ⟨√m⟩² = 0.13. Summed over the polar modes, α is 0.21, and with a mean phonon of 15 meV the length √(ħ/2mω) is 43.3 Å. The polaron is bound by 3.2 meV, and its mass is 0.14.", "Holes, at a point near k = (0, 0, 0.39): the conductivity mass is 0.98, and α uses ⟨√m⟩² = 1.2. Summed over the polar modes, α is 0.61, and with a mean phonon of 15 meV the length √(ħ/2mω) is 14.7 Å. The polaron is bound by 9.3 meV, and its mass is 1.1. With the band's anisotropy, the coupling is taken to add to the polaron's mass as α = 0.78 would in a round band. By direction and band, the masses run from about 0.42 to 3.7 or more, so one mass stands for them only roughly.", "The lowest vibration at Γ, at 7 cm⁻¹, is too near zero to tell whether the crystal would distort.", "The stiffness against its softest strain is too small, or too uncertain, to tell whether the structure is mechanically stable.", "With so narrow a calculated gap, ε∞ and a light band's mass can be far off, and the polarons' values with them.", "The remaining notes are on the crystal's structure and ground state.", "The crystal's relaxation moved far from the starting structure.", "An estimate puts this formula's other structure higher. It rests on a stored DFT result in the DFT code's r²SCAN, shifted by a fit to the scale of the DFT code's r²SCAN+rVV10. Only the shift depends on a structure that a learned potential relaxed."]}, "run_times": {"this_property": ["r²SCAN+rVV10 finite-difference Γ-point phonons with their ground state (16 atoms, 120 k-points): 16 min on 16 vCPUs (Intel Xeon).", "r²SCAN DFPT permittivity and Born charges with their ground state (16 atoms, 120 k-points, further k-points of its own for the field's response): 10 min on 4 vCPUs (AMD EPYC 9R45).", "r²SCAN+rVV10 single point with band energies, 2 runs (16 atoms, 72 k-points): 36 s (bands at 56 k-points) and 52 s (bands at 106 k-points) on 16 vCPUs (Intel Xeon).", "r²SCAN+rVV10 single point with band energies (16 atoms, 72 k-points, bands at 1 k-point): 38 s on 4 vCPUs (Intel Xeon).", "Together these used 5.4 vCPU-hours."]}}